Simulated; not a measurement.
{"formula": "SrCaNiWO6", "space_group": "Pc", "property": "Bader charges", "method": {"name": "r²SCAN+U (U = 2.4 eV on Ni and 3 eV on W), with Bader's analysis of the density", "program": "our DFT code", "known_error": "In our tests on over 100 crystals, our DFT code's and VASP's mean charges of an element differed by 0.01 e in the median, and by about 0.3 e at most, in perchlorates, where our DFT code's match a calculation with all the electrons."}, "notes": ["A Bader charge is not an oxidation state: in a salt it's usually smaller, and in an alloy it also counts how the atoms share the space.", "Our own script averages the atoms' charges, and gives any maximum of the density on a bond between two like atoms of a non-metal or metalloid to those atoms.", "The values leave out spin–orbit coupling.", "The remaining notes are on the crystal's structure and ground state.", "In our tests on oxides of divalent Mn or Ni, the gap in r²SCAN with a U was mostly too narrow, by up to 1.8 eV.", "With spin–orbit coupling a gap in r²SCAN+U is usually too narrow, so it needn't be nearer the real one than the gap without.", "r²SCAN+U can choose the wrong magnetic order, or give one to a crystal that really has none."], "caution": "The crystal's structure or ground state is in some doubt; see the notes after the results.", "structure": {"cell": {"a": 5.502, "b": 5.567, "c": 9.533, "beta": 125.19}, "sites": [["Sr", "2a", 0, 0.2231, 0], ["Ca", "2a", 0.4825, 0.2964, 0.497], ["Ni", "2a", 0.2444, 0.2474, 0.7492], ["W", "2a", 0.7458, 0.2488, 0.2504], ["O", "2a", 0.0674, 0.0519, 0.2906], ["O", "2a", 0.4443, 0.462, 0.2193], ["O", "2a", 0.5091, 0.0318, 0.7074], ["O", "2a", 0.5632, 0.2711, 0.009], ["O", "2a", 0.9023, 0.2364, 0.49], ["O", "2a", 0.9916, 0.4806, 0.7847]], "relaxed_in": "r²SCAN+U (U = 2.4 eV on Ni and 3 eV on W)", "starting_structure": "a calculated one from the Alexandria database"}, "values": {"mean_charges_e": {"Sr": 1.63, "Ca": 1.63, "Ni": 1.37, "W": 3.16, "O": -1.3}, "mean_basin_volumes_Å3": {"Sr": 15.1, "Ca": 11.8, "Ni": 8.7, "W": 8.4, "O": 12.6}}, "ground_state": {"method": "r²SCAN+U", "program": "our DFT code", "energy_above_hull_meV_per_atom": 12, "magnetic_order": "antiferromagnetic"}, "notes_on_the_results": {"notes": ["The remaining notes are on the crystal's structure and ground state.", "The ground state's band edges weren't searched for again with spin–orbit coupling, so its gap with that may be too wide."]}, "run_times": {"this_property": ["Our DFT code, r²SCAN+U single point with Bader charges (40 atoms, 80 k-points, spin-polarised): 2.2 min on 16 vCPUs (AMD EPYC)."]}}